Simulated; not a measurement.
{"formula": "C6H14O", "space_group": "C2/m", "property": "refractive index and optical absorption", "method": {"name": "r²SCAN+rVV10 by independent particles, moved to HSE06's gap, without excitons, local fields, phonons or spin–orbit coupling", "program": "dft", "known_error": "In our tests on three crystals of molecules or rare-gas atoms the refractive index was 6 to 9% too high, partly because their relaxed cells are denser than the measured ones."}, "notes": ["The onsets rest on HSE06's gap, which is too narrow in such crystals, and leave out excitons, which lower a real edge and so take back much of that error, or reverse it. In our two tests, that gap lay 0.3 and 0.4 eV above the measured edge of absorption.", "The remaining notes are on the crystal's structure and ground state.", "In a crystal of molecules, the gap in r²SCAN+rVV10 was typically 35 to 45% narrower than by G₀W₀ in our tests."], "structure": {"cell": {"a": 14.617, "b": 7.4, "c": 6.041, "beta": 101.94}, "sites": [["C", "4i", 0.0975, 0, 0.2558], ["C", "4i", 0.2029, 0, 0.3243], ["C", "4i", 0.3391, 0, 0.1487], ["C", "4i", 0.3516, 0, 0.9048], ["C", "8j", 0.1178, 0.3302, 0.7287], ["H", "4i", 0.0664, 0, 0.4053], ["H", "4i", 0.4256, 0, 0.8974], ["H", "8j", 0.0435, 0.3239, 0.7325], ["H", "8j", 0.073, 0.1192, 0.1545], ["H", "8j", 0.1229, 0.3312, 0.5508], ["H", "8j", 0.1519, 0.2091, 0.8105], ["H", "8j", 0.1813, 0.38, 0.1823], ["H", "8j", 0.2272, 0.1192, 0.4282], ["O", "4i", 0.2387, 0, 0.1237]], "relaxed_in": "r²SCAN+rVV10", "starting_structure": "a measured one from the Crystallography Open Database"}, "values": {"refractive_index_at_long_wavelengths": 1.54, "electronic_permittivity": 2.38, "refractive_index_at_589_nm": 1.55, "refractive_index_at_589_nm_by_polarisation": {"along b": 1.54, "at 35° from c": 1.55, "at 24° from a": 1.57}, "birefringence_at_long_wavelengths": 0.027, "birefringence_at_589_nm": 0.027, "abbe_number": 73, "onset_of_direct_absorption_at_1_per_μm_eV": 7.34, "onset_above_band_gap_eV": 0.53, "onset_of_direct_absorption_at_10_per_μm_eV": 8.71, "direct_absorption_at_589_nm_per_μm": 0, "efficiency_of_an_ideal_solar_cell_0.5_μm_thick_by_direct_absorption_percent": 0.0}, "ground_state": {"method": "r²SCAN+rVV10", "program": "dft", "energy_above_hull_meV_per_atom": 78, "magnetic_order": "none"}, "notes_on_the_results": {"notes": ["Every transition is moved up by 1.19 eV, which makes the least direct gap 6.81 eV, as in HSE06. That is also its band gap.", "The transition across r²SCAN+rVV10's least direct gap, at Γ, is weak: its Kane energy 2|p|²/m is 0.04 eV, as a mean over polarisations. The first transition at that point whose mean Kane energy is 1 eV or more lies 2.26 eV higher.", "Direct absorption that is under 1 per μm, but can still matter in a thick piece, begins at the least direct gap of 6.81 eV.", "Some polarisation reaches 1 per μm at 7.28 eV, and at 7.92 eV all of them do, a spread of 0.64 eV. The first polarisation lies at 41° from c and the last at 10° from c, 51° apart.", "The remaining notes are on the crystal's structure and ground state.", "Its volume ends 9% smaller than in the measured structure from which it began. The calculation leaves out thermal and zero-point expansion."]}, "run_times": {"this_property": ["HSE06 single point with band energies (42 atoms, 24 k-points, bands at 4 k-points): 13 s on 16 vCPUs (AMD EPYC).", "r²SCAN+rVV10 single point with independent-particle optics (42 atoms, 60 k-points, 137 bands, k·p interpolation between the k-points): 24 s on 16 vCPUs (AMD EPYC).", "r²SCAN+rVV10 single point with independent-particle optics (42 atoms, 60 k-points, 1 k-point for the optics, 67 empty bands): 14 s on 16 vCPUs (AMD EPYC).", "Together these used 14 vCPU-minutes."]}}